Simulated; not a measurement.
{"formula": "Ce3BiO4Cl4", "space_group": "Pmm2", "property": "magnetic ground state among collinear orders", "method": {"name": "r²SCAN+U (U = 1 eV on Ce)", "program": "dft", "known_error": "On oxides and halides of Ce and uranium we have tested it on only two measured magnets, which are too few to give its error."}, "notes": ["The moments are spins alone, and a site's is that within a sphere whose radius is about 0.4 of its atom's shortest bond.", "A label such as Ce1 counts that element's sites, in the structure's order.", "The values with spin–orbit coupling rest on a further run, with no atom moved and the spins started along c. All the others leave it out. A small change in Ce's spin doesn't show that the coupling matters little.", "The electrons with a U may settle in several states, and this is the lowest that a search found in this cell. The moment on Ce is the spin alone, without the orbital moment, which opposes the spin and is usually larger.", "In our tests on UO₂, CeO₂ and CeF₃, the gap in r²SCAN+U was about 1 to 3 eV too narrow (against the measured gaps in Chen and Kaltsoyannis, J. Phys. Chem. C 126, 11426, 2022; Lukens et al., Chemical Science, 2023; and Itoh et al., Journal of Luminescence, 2009).", "With spin–orbit coupling a gap in r²SCAN+U is usually too narrow, so it needn't be nearer the real one than the gap without."], "caution": "Some of these results are doubtful; see the notes after them.", "structure": {"cell": {"a": 4.022, "b": 8.081, "c": 7.061}, "sites": [["Ce", "1a", 0, 0, 0], ["Ce", "2h", 0.5, 0.2482, 0.3567], ["Bi", "1b", 0, 0.5, 0.0224], ["O", "1c", 0.5, 0, 0.1813], ["O", "1d", 0.5, 0.5, 0.1765], ["O", "2g", 0, 0.2572, 0.1771], ["Cl", "1a", 0, 0, 0.5337], ["Cl", "1b", 0, 0.5, 0.5338], ["Cl", "2h", 0.5, 0.2355, 0.8064]], "relaxed_in": "r²SCAN+U (U = 1 eV on Ce)", "starting_structure": "a calculated one, made by putting other elements into a structure from the Materials Project or the Crystallography Open Database and relaxing it with the learned potential PET-OMat"}, "values": {"magnetic_order": "ferromagnetic", "kind_of_order_is_decided_in_this_method": false, "net_moment_μB_per_formula_unit": 3.0, "magnetisation_T": 0.15, "site_moments_μB": {"Ce1": 0.94, "Ce2": 0.94}, "with_spin_orbit": {"sizes_of_spin_moments_μB": {"Ce": 0.93}, "net_spin_moment_μB_per_formula_unit": 2.97}, "without_it_on_the_same_k_points": {"sizes_of_spin_moments_μB": {"Ce": 0.94}, "net_spin_moment_μB_per_formula_unit": 3.0}, "list_of_orders": [{"order": "parallel spins", "energy_meV_per_magnetic_atom": 0}, {"order": "spins opposed in none of the Ce1–Ce2 pairs at 3.80 Å, all of the Ce2–Ce2 pairs at 4.07 Å, none of the Ce1–Ce2 pairs at 5.36 Å, all of the Ce2–Ce2 pairs at 5.72 Å and none of the Ce1–Ce1 pairs at 7.06 Å", "energy_meV_per_magnetic_atom": 0.0}, {"order": "spins opposed in none of the Ce1–Ce2 pairs at 3.80 Å, none of the Ce2–Ce2 pairs at 4.07 Å, all of the Ce1–Ce2 pairs at 5.36 Å, none of the Ce2–Ce2 pairs at 5.72 Å and all of the Ce1–Ce1 pairs at 7.06 Å", "energy_meV_per_magnetic_atom": 0.1}, {"order": "spins opposed in all of the Ce1–Ce2 pairs at 3.80 Å, none of the Ce2–Ce2 pairs at 4.07 Å, none of the Ce1–Ce2 pairs at 5.36 Å, none of the Ce2–Ce2 pairs at 5.72 Å and all of the Ce1–Ce1 pairs at 7.06 Å", "energy_meV_per_magnetic_atom": 0.3}]}, "ground_state": {"method": "r²SCAN+U", "program": "dft", "energy_above_hull_meV_per_atom": 0}, "notes_on_the_results": {"notes": ["By their coarse meshes of k-points, the list's energies can be several meV off.", "The lowest orders that were compared lie within 1 meV per magnetic atom of each other, so in this method the crystal would order only below about 10 K, if at all, unless other pairs of spins couple more strongly.", "The magnetic order is undecided, since the lowest states are too close to rank with confidence. One of them has opposed spins and no net moment, and the values are for another.", "This is the lowest state found from 18 collinear starts. The list's distances and energies, per Ce, are from rougher runs with fewer k-points, on the structure relaxed from parallel spins. With the full k-points, and relaxed only where that promised a gain, the best other state lies 0.1 meV per Ce higher. The gap depends on the order: in r²SCAN+U and on the same k-points, another state, with opposed spins and no net moment, has a gap that is 0.10 eV wider. In the rougher runs, an opposed order at +0.2 meV per Ce has a gap in r²SCAN+U that is 0.23 eV wider than parallel spins'. The list leaves out further states, from +0.1 up."]}}